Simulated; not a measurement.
{"material": "Hf0.5Zr0.5O2 with Al on 6.25% of the cation sites, compensating vacancies on 1.56% of the O sites and uncompensated vacancies on 1.56% of the O sites, stress-free", "wanted": "its permittivity, stiffness and piezoelectric constants", "series": ["Hf0.5Zr0.5O2 with 2 Al on cation sites, 1 anion vacancy and n uncompensated anion vacancies, in a cell of 32 formula units, stress-free: the number n changes", "Fluorite oxides with 2 Al on cation sites, 1 anion vacancy and 1 uncompensated anion vacancy, in a cell of 32 formula units, stress-free: the host changes", "Hf0.5Zr0.5O2 with 2 X on cation sites, 1 anion vacancy and 1 uncompensated anion vacancy, in a cell of 32 formula units, stress-free: the element X changes"], "method": "Plane-wave PAW DFT in our DFT code, at 0 K, in a neutral periodic cell of 32 formula units, Hf15Zr15Al2O62, with a smooth cutoff centred at 570 eV (510 in HSE06). Structures were searched with the learned potential PET-MAD, and relaxed on the forces of r²SCAN+rVV10. The cations are in one fixed quasi-random arrangement. Vacancies and guest anions are on the lowest sites that a search of each stress-free phase found. The search for the tetragonal phase leans against forms in which Hf and Zr lose their eighth bond, so such a form can lie lower. The cell's edges are relaxed and its angles held, but for the monoclinic one. Values in r²SCAN, PBEsol, LDA and HSE06 are each relaxed again in that functional, on its own lattice. Gaps are between the last filled and the first empty level on four k-points that include Γ, after a search for lower electronic states. Optical permittivities and Born charges are by perturbation theory, on k-points that our DFT code refines. The ions' harmonic response, the stiffness and the Berry phases are by finite differences on the k-point (¼, ¼, ¼), and in HSE06 on those four points.", "definitions": "Permittivities are relative and at fixed strain, stiffnesses are at fixed field, and piezoelectric constants are the proper ones. All are those of one domain, with no part from moving walls, hopping defects or a change of phase. Axes 1, 2 and 3 are x, y and z, which lie along or near each cell's a, b and c. In the polar phase a is the long axis, and c points along the polarisation as counted from the fluorite structure. The tetragonal phase has a cell like the fluorite's, and its fourfold axis is that of its largest shift, which is usually a. d33f is along c, with the plane across it clamped. A mean is a third of the trace. The effective polar frequency is that at which one vibration with all the Born charges' strength would give the ions' part of the permittivity. The shifts are means along axis 3, for a field or a strain along it, and linearity is tested only there. Coordinations are Hoppe's effective ones.", "known_errors": ["Mean errors of r²SCAN+rVV10 against measurements at room temperature, with marks that were set beforehand: monoclinic and polar fluorites' static permittivity, 17% on 4 values (mark 25%); bulk yttria-stabilised zirconia's static permittivity, 21% on 4 values (mark 20%) and 44% on 1 change with doping, which misses; doped tetragonal and cubic films' static permittivity, 41% on 6 values (mark 25%), which misses; yttria-stabilised zirconia's optical permittivity, 9% on 1 value (mark 10%).", "For HfO2 and its alloys alone, the sizes were off by these amounts: static permittivity −31 to +145% (8 values).", "For ZrO2 and its alloys alone, the sizes were off by these amounts: static permittivity −11 to +27% (6 values); optical permittivity +9% (1 value).", "Laboratories differ by up to about half on these permittivities. Stiffnesses, piezoelectric constants, strained films and uncompensated vacancies weren't checked against measurements.", "Against denser k-meshes, in one or two doped cells, the semilocal permittivities, stiffnesses and e33 moved by 0.2% at most, and the shears' e by under 2%, but the one k-point splits tetragonal HfO2's two equal principal values by up to 6%.", "In 16 polar cells VASP, along our DFT code's patterns of shifts, differed on average by 2.9% in the ions' part of ε33, 3.7% in e33 and 0.6% in C33.", "In 3 doped hafnias, the standard deviation between two or three quasi-random arrangements was 0 to 2% in the monoclinic phase's mean static permittivity, 1 to 5% in the polar one's, 18 to 39% in the tetragonal one's and 7 to 43% in e33.", "In 5 doped zirconias, the standard deviation between two or three quasi-random arrangements was 0 to 1% in the monoclinic phase's mean static permittivity, 1 to 10% in the polar one's, 2 to 7% in the tetragonal one's and 3 to 32% in e33."], "doubts": ["Some of these results are doubtful; see the notes after them."], "phases": {"polar orthorhombic (Pca2₁)": {"mean_static_permittivity": {"r²SCAN+rVV10": 24.5, "r²SCAN": 24.8, "PBEsol": 25.8, "LDA": 24.0, "HSE06": 23.7}, "static_permittivity_11_22_33": {"r²SCAN+rVV10": [20.6, 25.0, 27.7], "r²SCAN": [20.8, 26.2, 27.5], "PBEsol": [22.0, 26.8, 28.5], "LDA": [20.6, 25.2, 26.2], "HSE06": [20.0, 24.8, 26.2]}, "mean_optical_permittivity": {"r²SCAN+rVV10": 4.99, "r²SCAN": 4.96, "PBEsol": 5.49, "LDA": 5.51, "HSE06": 4.62}, "e33_C_per_m2": {"r²SCAN+rVV10": -1.56, "r²SCAN": -1.27, "PBEsol": -1.44, "LDA": -1.32, "HSE06": -1.22}, "e31_C_per_m2": {"r²SCAN+rVV10": -1.85, "r²SCAN": -1.87, "PBEsol": -1.66, "LDA": -0.93, "HSE06": -1.83}, "e32_C_per_m2": {"r²SCAN+rVV10": -1.49, "r²SCAN": -1.42, "PBEsol": -1.4, "LDA": -1.22, "HSE06": -1.35}, "e15_C_per_m2": {"r²SCAN+rVV10": -0.44, "r²SCAN": -0.41, "PBEsol": -0.43, "LDA": -0.19, "HSE06": -0.39}, "e24_C_per_m2": {"r²SCAN+rVV10": 0.84, "r²SCAN": 0.89, "PBEsol": 0.87, "LDA": 0.92, "HSE06": 0.78}, "d33_pm_per_V": {"r²SCAN+rVV10": -3.1, "r²SCAN": -1.8, "PBEsol": -2.7, "LDA": -2.5, "HSE06": -1.6}, "d31_pm_per_V": {"r²SCAN+rVV10": -5.5, "r²SCAN": -5.2, "PBEsol": -4.5, "LDA": -1.0, "HSE06": -5.1}, "d32_pm_per_V": {"r²SCAN+rVV10": -1.1, "r²SCAN": -1.5, "PBEsol": -1.3, "LDA": -1.8, "HSE06": -1.4}, "d15_pm_per_V": {"r²SCAN+rVV10": -9.0, "r²SCAN": -7.6, "PBEsol": -8.3, "LDA": -2.7, "HSE06": -7.1}, "d24_pm_per_V": {"r²SCAN+rVV10": 12.1, "r²SCAN": 12.6, "PBEsol": 13.1, "LDA": 12.2, "HSE06": 10.3}, "d33f_pm_per_V": {"r²SCAN+rVV10": -4.68, "r²SCAN": -3.47, "PBEsol": -4.32, "LDA": -3.45, "HSE06": -3.21}, "C11_C22_C33_GPa": {"r²SCAN+rVV10": [332, 386, 382], "r²SCAN": [319, 382, 385], "PBEsol": [327, 371, 368], "LDA": [369, 394, 389], "HSE06": [317, 391, 393]}, "C23_C13_C12_GPa": {"r²SCAN+rVV10": [129, 96, 134], "r²SCAN": [129, 94, 125], "PBEsol": [127, 101, 134], "LDA": [139, 124, 156], "HSE06": [130, 91, 123]}, "C44_C55_C66_GPa": {"r²SCAN+rVV10": [71, 61, 108], "r²SCAN": [73, 58, 102], "PBEsol": [67, 61, 104], "LDA": [75, 75, 117], "HSE06": [77, 58, 103]}, "Hill_bulk_and_shear_moduli_GPa": {"r²SCAN+rVV10": [197, 91], "r²SCAN": [195, 90], "PBEsol": [196, 88], "LDA": [220, 99], "HSE06": [195, 92]}, "gap_eV": {"r²SCAN+rVV10": 1.55, "r²SCAN": 1.56, "PBEsol": 1.23, "LDA": 1.18, "HSE06": 2.24}, "lattice_constants_A": {"r²SCAN+rVV10": [5.231, 5.013, 5.04], "r²SCAN": [5.249, 5.024, 5.054], "PBEsol": [5.221, 5.008, 5.032], "LDA": [5.172, 4.971, 4.991], "HSE06": [5.24, 5.018, 5.048]}, "what_explains_them_in_r²SCAN+rVV10": {"volume_per_cation_site_A3": 33.03, "density_g_per_cm3": 7.998, "by_element": {"Al": {"coordination": 5.0, "bond_A": 1.9, "bader_charge_e": 2.59, "mean_born_charge_e": 3.37, "shift_against_O_pm_per_MV_per_cm": 1.33, "shift_against_O_pm_per_percent_of_strain": -2.62}, "Hf": {"coordination": 6.5, "bond_A": 2.128, "bader_charge_e": 2.69, "mean_born_charge_e": 5.17, "shift_against_O_pm_per_MV_per_cm": 0.95, "shift_against_O_pm_per_percent_of_strain": -0.96}, "Zr": {"coordination": 6.5, "bond_A": 2.135, "bader_charge_e": 2.64, "mean_born_charge_e": 5.19, "shift_against_O_pm_per_MV_per_cm": 0.92, "shift_against_O_pm_per_percent_of_strain": -1.06}, "O": {"coordination": 3.3, "bond_A": 2.113, "bader_charge_e": -1.37, "mean_born_charge_e": -2.62}}, "largest_shear_stress_that_the_held_shape_leaves_GPa": 0.9, "anions'_mean_polar_shift_A": 0.254, "vacancies'_and_guest_anions'_sites": [{"what": "anion vacancy", "bonded_sites": ["Al", "Zr", "Zr"], "nearest_dopant_A": 2.1, "nearest_vacancy_A": 4.2}, {"what": "anion vacancy", "bonded_sites": ["Al", "Hf", "Hf", "Zr"], "nearest_dopant_A": 2.2, "nearest_vacancy_A": 4.2}], "effective_polar_frequency_per_cm": 295, "ions'_part_of_the_permittivity_33": {"linear": 22.8, "between fields of ±1 MV/cm": 22.8}, "with_the_ions_clamped": {"e33_C_per_m2": 0.57, "C33_GPa": 439}, "ions'_part_of_e33_C_per_m2": {"linear": -2.14, "between strains of ±0.5%": -2.12}}}, "tetragonal (P4₂/nmc)": {"mean_static_permittivity": {"r²SCAN+rVV10": 65.5, "r²SCAN": 46.8, "PBEsol": 70.2, "LDA": 43.8, "HSE06": 43.0}, "static_permittivity's_principal_values": {"r²SCAN+rVV10": [18.9, 72.7, 104.9], "r²SCAN": [19.6, 47.4, 73.4], "PBEsol": [20.4, 75.8, 114.4], "LDA": [20.6, 47.1, 63.8], "HSE06": [19.4, 47.1, 62.5]}, "mean_optical_permittivity": {"r²SCAN+rVV10": 5.0, "r²SCAN": 4.95, "PBEsol": 5.48, "LDA": 5.54, "HSE06": 4.63}, "gap_eV": {"r²SCAN+rVV10": 1.53, "r²SCAN": 1.54, "PBEsol": 1.17, "LDA": 1.03, "HSE06": 2.26}, "lattice_constants_A": {"r²SCAN+rVV10": [5.171, 5.046, 5.043], "r²SCAN": [5.198, 5.06, 5.062], "PBEsol": [5.156, 5.04, 5.037], "LDA": [5.084, 4.999, 4.997], "HSE06": [5.181, 5.053, 5.052]}, "share_of_Hf_and_Zr_with_eight_bonds_of_those_that_vacancies_allow": {"r²SCAN+rVV10": 0.93, "r²SCAN": 0.67, "PBEsol": 0.89, "LDA": 1.0, "HSE06": 0.67}, "no_value": {"r²SCAN+rVV10": "It's unstable against some strain, so nothing that rests on its stiffness is given."}, "what_explains_them_in_r²SCAN+rVV10": {"volume_per_cation_site_A3": 32.9, "density_g_per_cm3": 8.031, "by_element": {"Al": {"coordination": 4.0, "bond_A": 1.825, "bader_charge_e": 2.58, "mean_born_charge_e": 3.14, "shift_against_O_pm_per_MV_per_cm": 3.06}, "Hf": {"coordination": 6.4, "bond_A": 2.126, "bader_charge_e": 2.73, "mean_born_charge_e": 5.27, "shift_against_O_pm_per_MV_per_cm": 5.16}, "Zr": {"coordination": 6.4, "bond_A": 2.149, "bader_charge_e": 2.62, "mean_born_charge_e": 5.2, "shift_against_O_pm_per_MV_per_cm": 4.11}, "O": {"coordination": 3.1, "bond_A": 2.107, "bader_charge_e": -1.38, "mean_born_charge_e": -2.63}}, "largest_shear_stress_that_the_held_shape_leaves_GPa": 0.9, "anions'_mean_tetragonal_shift_along_a_b_c_A": [0.28, 0.01, 0.05], "vacancies'_and_guest_anions'_sites": [{"what": "anion vacancy", "bonded_sites": ["Al", "Zr", "Zr", "Zr"], "nearest_dopant_A": 2.4, "nearest_vacancy_A": 5.7}, {"what": "anion vacancy", "bonded_sites": ["Al", "Hf", "Hf", "Hf"], "nearest_dopant_A": 2.4, "nearest_vacancy_A": 5.7}], "effective_polar_frequency_per_cm": 167, "ions'_part_of_the_permittivity_33": {"linear": 86.2, "between fields of ±1 MV/cm": 108.2}}}, "monoclinic (P2₁/c)": {"mean_static_permittivity": {"r²SCAN+rVV10": 18.2, "r²SCAN": 18.4, "PBEsol": 19.2, "LDA": 18.8, "HSE06": 17.7}, "static_permittivity's_principal_values": {"r²SCAN+rVV10": [15.1, 18.9, 20.5], "r²SCAN": [15.4, 19.0, 20.8], "PBEsol": [15.9, 19.9, 21.7], "LDA": [15.5, 19.9, 21.0], "HSE06": [15.0, 18.2, 19.8]}, "mean_optical_permittivity": {"r²SCAN+rVV10": 4.84, "r²SCAN": 4.8, "PBEsol": 5.31, "LDA": 5.36, "HSE06": 4.48}, "Hill_bulk_and_shear_moduli_GPa": {"r²SCAN+rVV10": [168, 89]}, "gap_eV": {"r²SCAN+rVV10": 1.33, "r²SCAN": 1.32, "PBEsol": 0.93, "LDA": 0.9, "HSE06": 1.96}, "lattice_constants_A": {"r²SCAN+rVV10": [5.268, 5.099, 5.164], "r²SCAN": [5.303, 5.122, 5.163], "PBEsol": [5.268, 5.098, 5.157], "LDA": [5.207, 5.049, 5.123], "HSE06": [5.3, 5.125, 5.149]}, "what_explains_them_in_r²SCAN+rVV10": {"angles_deg": [90.0, 90.0, 99.1], "volume_per_cation_site_A3": 34.24, "density_g_per_cm3": 7.717, "by_element": {"Al": {"coordination": 5.2, "bond_A": 1.923, "bader_charge_e": 2.59, "mean_born_charge_e": 3.29, "shift_against_O_pm_per_MV_per_cm": 0.62}, "Hf": {"coordination": 6.6, "bond_A": 2.122, "bader_charge_e": 2.72, "mean_born_charge_e": 5.18, "shift_against_O_pm_per_MV_per_cm": 0.51}, "Zr": {"coordination": 6.4, "bond_A": 2.13, "bader_charge_e": 2.6, "mean_born_charge_e": 5.06, "shift_against_O_pm_per_MV_per_cm": 0.53}, "O": {"coordination": 3.3, "bond_A": 2.113, "bader_charge_e": -1.37, "mean_born_charge_e": -2.58}}, "largest_shear_stress_that_the_held_shape_leaves_GPa": 0.7, "vacancies'_and_guest_anions'_sites": [{"what": "anion vacancy", "bonded_sites": ["Al", "Zr", "Zr", "Zr"], "nearest_dopant_A": 2.2, "nearest_vacancy_A": 2.9}, {"what": "anion vacancy", "bonded_sites": ["Al", "Hf", "Zr"], "nearest_dopant_A": 2.1, "nearest_vacancy_A": 2.9}], "effective_polar_frequency_per_cm": 351, "ions'_part_of_the_permittivity_33": {"linear": 13.9, "between fields of ±1 MV/cm": 13.9}}}}, "changes": {"from": "Hf0.5Zr0.5O2 with Al on 6.25% of the cation sites and compensating vacancies on 1.56% of the O sites, stress-free", "the polar phase's mean static permittivity": {"r²SCAN+rVV10": -0.8, "r²SCAN": -1.0, "PBEsol": -1.0, "LDA": -1.5, "HSE06": -1.1, "methods_agree_on_the_sign": "yes"}, "the polar phase's e33, in C/m²": {"r²SCAN+rVV10": -0.19, "r²SCAN": -0.12, "PBEsol": -0.05, "LDA": 0.17, "HSE06": -0.1, "methods_agree_on_the_sign": "no"}, "the polar phase's d33 with its plane clamped, in pm/V": {"r²SCAN+rVV10": -0.88, "r²SCAN": -0.43, "PBEsol": -0.06, "LDA": 0.76, "HSE06": -0.32, "methods_agree_on_the_sign": "no"}, "the tetragonal phase's mean static permittivity": {"r²SCAN+rVV10": 18.9, "r²SCAN": 2.1, "PBEsol": 19.9, "LDA": 2.2, "HSE06": 11.7, "methods_agree_on_the_sign": "yes", "note": "In at least one method the other case's tetragonal cell is far from its pure phase and is stable only as it's held."}, "the monoclinic phase's mean static permittivity": {"r²SCAN+rVV10": 0.2, "r²SCAN": 0.1, "PBEsol": 0.3, "LDA": 0.7, "HSE06": 0.0, "methods_agree_on_the_sign": "too close to tell"}}, "r²SCAN+rVV10_structure_of_the_polar_phase": {"cell_A": [[10.461, 0.0, 0.0], [0.0, 10.025, 0.0], [0.0, 0.0, 10.079]], "fractional_positions": {"Al": "0.0026 0.9969 0.9920; 0.7820 0.5046 0.7333", "Hf": "0.9845 0.9933 0.4975; 0.0142 0.7671 0.2400; 0.9861 0.4943 0.5002; 0.0057 0.2532 0.7512; 0.7353 0.7570 0.4994; 0.7350 0.2676 0.5156; 0.5170 0.7493 0.7480; 0.5183 0.7531 0.2482; 0.4809 0.4844 0.0017; 0.4839 0.4919 0.5059; 0.5105 0.2611 0.7565; 0.2682 0.9902 0.2511; 0.2356 0.7571 0.0020; 0.2329 0.7594 0.4989; 0.2281 0.2521 0.0012", "Zr": "0.0138 0.7614 0.7522; 0.9770 0.4923 0.9948; 0.0160 0.2562 0.2499; 0.7661 0.9910 0.7535; 0.7581 0.9914 0.2538; 0.7351 0.7482 0.9862; 0.7694 0.4911 0.2550; 0.7235 0.2689 0.9875; 0.4890 0.9876 0.0017; 0.4860 0.9925 0.5042; 0.5203 0.2583 0.2577; 0.2652 0.9889 0.7544; 0.2602 0.4914 0.7506; 0.2646 0.4905 0.2519; 0.2348 0.2580 0.5034", "O": "0.8637 0.8515 0.8664; 0.8847 0.8602 0.6184; 0.8633 0.8539 0.3668; 0.8980 0.9096 0.1125; 0.9305 0.5923 0.8144; 0.8167 0.5917 0.5715; 0.9359 0.5940 0.3211; 0.8215 0.5999 0.0830; 0.8384 0.3804 0.8672; 0.8854 0.3644 0.6289; 0.8677 0.3561 0.3793; 0.8805 0.3502 0.1213; 0.9196 0.1017 0.8616; 0.8254 0.1020 0.5882; 0.9272 0.0933 0.3243; 0.6145 0.8868 0.8708; 0.6364 0.8938 0.6240; 0.6159 0.8939 0.3727; 0.6441 0.8814 0.1221; 0.6831 0.6390 0.8158; 0.5656 0.6631 0.5655; 0.6831 0.6579 0.3225; 0.5638 0.6551 0.0668; 0.6399 0.4027 0.6516; 0.6188 0.3954 0.3855; 0.6301 0.3989 0.1232; 0.6739 0.1587 0.8234; 0.5683 0.1647 0.5752; 0.6865 0.1602 0.3364; 0.6024 0.1361 0.0917; 0.3671 0.8502 0.8763; 0.3845 0.8527 0.6266; 0.3667 0.8548 0.3751; 0.3909 0.8548 0.1254; 0.4357 0.5807 0.8174; 0.3157 0.5900 0.5688; 0.4342 0.5875 0.3214; 0.3142 0.5854 0.0688; 0.3581 0.3538 0.8764; 0.3832 0.3567 0.6270; 0.3689 0.3549 0.3783; 0.3847 0.3482 0.1263; 0.4315 0.0903 0.8267; 0.3184 0.0895 0.5739; 0.4353 0.0905 0.3227; 0.3247 0.0910 0.0727; 0.1111 0.9011 0.8841; 0.1343 0.8956 0.6256; 0.1139 0.8955 0.3748; 0.1471 0.8864 0.1296; 0.1831 0.6623 0.8216; 0.0685 0.6609 0.5705; 0.1812 0.6627 0.3165; 0.0616 0.6631 0.0646; 0.1037 0.3865 0.8741; 0.1314 0.3928 0.6256; 0.1174 0.3945 0.3755; 0.1324 0.3899 0.1229; 0.1775 0.1579 0.8205; 0.0661 0.1570 0.5773; 0.1829 0.1570 0.3244; 0.0658 0.1439 0.0747"}}, "notes_on_the_results": {"doubts": ["In r²SCAN and HSE06 the tetragonal cell has distorted with the cell's own period, and only 67% of the Hf and Zr that could have eight bonds keep them. That can halve its permittivity. The other methods are in a less distorted form.", "In r²SCAN+rVV10 the tetragonal cell would deform if it were wholly free, so its permittivity is only that of a held cell. The other methods weren't tested for that.", "The tetragonal phase's ions don't respond linearly to fields of ±1 MV/cm in r²SCAN+rVV10, so its linear values may hold only for much smaller ones.", "The methods disagree widely on the tetragonal phase's mean static permittivity: from 43.0 to 70.2.", "The tetragonal phase's atoms moved further after its cell was relaxed, which leaves a stress of 0.4 GPa in PBEsol."]}, "run_times": ["one phase's search with PET-MAD, and its r²SCAN+rVV10 relaxations in our DFT code, 3 runs (95 atoms): 912 to 1,065 s each on 4 vCPUs (AMD EPYC).", "one phase's search with PET-MAD, and its r²SCAN+rVV10 relaxations in our DFT code, 3 runs (95 atoms): 923 to 1,369 s each on 8 vCPUs (AMD EPYC).", "r²SCAN+rVV10 single points in our DFT code with a vacancy on each distinct site, and relaxations with steps from PET-MAD, 3 runs (94 atoms): 1,930 to 2,628 s each on 8 vCPUs (AMD EPYC).", "r²SCAN+rVV10 relaxations and responses to fields and strains, for 3 phases, in our DFT code (94 atoms): 256 s on one H200.", "the phases relaxed again in r²SCAN, in our DFT code, with steps from PET-MAD (94 atoms): 497 s on 8 vCPUs (AMD EPYC).", "r²SCAN relaxations and responses to fields and strains, for 3 phases, in our DFT code (94 atoms): 133 s on one H200.", "the phases relaxed again in PBEsol, in our DFT code, with steps from PET-MAD (94 atoms): 292 s on 8 vCPUs (AMD EPYC).", "PBEsol relaxations and responses to fields and strains, for 3 phases, in our DFT code (94 atoms): 125 s on one H200.", "the phases relaxed again in LDA, in our DFT code, with steps from PET-MAD (94 atoms): 312 s on 8 vCPUs (AMD EPYC).", "LDA relaxations and responses to fields and strains, for 3 phases, in our DFT code (94 atoms): 101 s on one H200.", "HSE06 relaxations and responses to fields and strains, for 3 phases, in our DFT code (94 atoms): 462 s on one H200."]}